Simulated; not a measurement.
{"formula": "Ge3Se4", "space_group": "C2/m", "property": "optical response and colour of a metal", "method": {"name": "r²SCAN", "program": "dft", "known_error": "In our tests on 21 metals, its reflectance near 633 nm missed the measured one by 4 percentage points in the median, but by 19 to 28 in copper, TiN and AuAl₂, and in an earlier test by 38 in VN."}, "notes": ["The spectrum is that of independent particles, without local fields or spin–orbit coupling. The free electrons' damping isn't calculated, but taken as 0.1 eV. The transitions between bands are smeared by 0.1 eV, and their lifetimes, which would smooth peaks and dips, are left out.", "A reflectance is a flat surface's at normal incidence, and the colour is that of its mirror reflection in daylight. They and ε are means over polarisations. The film is free-standing and has that mean ε, and the sunlight is AM1.5G. The sphere is far smaller than the wavelength, and a value for a range is a mean over photon energy.", "The lowest plasmon is taken as the first energy at which ε₁ rises through zero with an ε₂ under 2, or under 5 if that zero is sharp. The strongest peak of energy loss can lie far higher. Over 8 eV ε₁ often grazes zero, so the plasmon can be many eV wide, and another zero could have counted. Its energy hasn't been tested against measurement."], "structure": {"cell": {"a": 14.49, "b": 3.759, "c": 6.601, "beta": 116.31}, "sites": [["Ge", "2a", 0, 0, 0], ["Ge", "4i", 0.261, 0, 0.2813], ["Se", "4i", 0.126, 0, 0.4556], ["Se", "4i", 0.3742, 0, 0.0332]], "relaxed_in": "r²SCAN", "starting_structure": "a calculated one from the Alexandria database"}, "values": {"unscreened_plasma_energy_of_free_electrons_eV": 3.34, "least_unscreened_plasma_energy_over_polarisations_eV": 3.06, "polarisation_of_plasmon_and_onset": "in the direction in which the crystal conducts best", "lowest_plasmon_eV": 18.15, "interband_onset_eV": null, "reflectance_percent": {"450 nm": 45, "550 nm": 43, "633 nm": 40, "650 nm": 39}, "permittivity_at_633_nm": {"ε1": 13, "ε2": 11}, "interband_ε2": {"0.5 eV": 28, "0.75 eV": 20, "1 eV": 16, "1.25 eV": 8.3, "1.5 eV": 7.2, "2 eV": 11, "3 eV": 14, "5 eV": 10}, "colour_CIELAB": {"L*": 71, "a*": -1, "b*": -2, "C*": 2}, "sunlight_absorbed_by_an_opaque_piece_percent": 56, "daylight_through_a_10_nm_film_percent": 30, "width_of_hyperbolic_range_eV": 0.0, "absorption_of_a_small_sphere_in_water_um2_per_um3": {"400 to 700 nm": 8.6, "700 to 1350 nm": 7.4}, "mean_interband_ε2_from_800_to_2500_nm": 15}, "ground_state": {"method": "r²SCAN", "program": "dft", "energy_above_hull_meV_per_atom": 133, "magnetic_order": "none"}, "notes_on_the_results": {"notes": ["The free electrons' plasma energy is 3.34 eV (3.6 nearly perpendicular to the bc plane, 3.3 along b and 3.1 at 5° from c). The plasmon is given for light polarised in the direction in which the crystal conducts best. That polarisation's ε₁ first rises through zero at 0.70 eV, but with an ε₂ of 25 that is too damped to count as a plasmon. The lowest zero that is sharp, or has little loss, is the plasmon at 18.15 eV.", "Up to 8 eV, the mean ε₂ of the transitions between bands has a local peak of 23 at 3.4 eV. For light polarised in the direction in which the crystal conducts best, the ε₂ of the transitions between bands is already over 1 at 0.3 eV, the lowest energy that is looked at, so no onset is given. A clear window, in which it stays under 1 just above the plasmon, is looked for only where the plasmon lies under 5 eV.", "At 633 nm, depending on the polarisation, the reflectance runs from 37 to 43%, a contrast of 6 points.", "Between 0.5 and 5 eV, a small sphere of it in water absorbs with its most prominent peak at 1.17 eV, where its cross-section for each volume is 11 μm² per μm³ and ε is −0.33 + 7.6i for the polarisation that absorbs most. By 5 eV that cross-section has risen further, to 53. The sphere's plasmon needs ε₁ near −3.5 and a small ε₂.", "From 0.71 eV to 1.25 eV, ε₁ is negative for one polarisation and positive for another, and that is the widest of several such stretches. But to count as hyperbolic it has to be larger in size than ε₂ in both, and no such range is 0.05 eV wide. Within that stretch it comes nearest at 1.13 eV, where ε is −4.5 + 16i at 8° from a and 2.8 + 9.9i nearly perpendicular to the ab plane."]}, "run_times": {"this_property": ["r²SCAN single point with independent-particle optics (7 atoms, 384 k-points, 46 empty bands): 36 min on 4 vCPUs (AMD EPYC)."]}}